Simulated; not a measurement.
{"reaction": "[BiCl₂(H₂O)₆]⁺ + Cl⁻ ⇌ [BiCl₃(H₂O)₃] + 3 H₂O", "what": "Binding of Cl⁻, to give Bi(III) with 3 × chloride, at a net charge of 0", "ligand": {"name": "chloride", "as_a_neutral_molecule": "HCl", "SMILES_without_its_movable_protons,_and_with_its_donors_numbered": "[Cl-:1]"}, "about": "An equilibrium in water at 25 °C and infinite dilution, of the sort that decides what wet etches, cleans and polishes dissolve and keep in solution. A complex here has one central atom, and is given in its lowest form found, with whatever number of bound waters that has. Ions and ligands are crossed to fill series, so many of these species would really precipitate, polymerise or react further, or form too slowly to be seen, and none of that is considered.", "series": ["Binding of Cl⁻, to give M(III) with 3 × chloride, at a net charge of 0", "Binding of L, with a charge of −1, to give Bi(III) with 3 × L, at a net charge of 0", "Binding of Cl⁻, to give Bi(III) with n × chloride, at a net charge of +3 − n"], "method": {"solvent": "There are two models of the water, both inside a continuum. The fuller one gives each solute 12 explicit outer waters, beyond any that are bound to its centre. The other has no outer waters. The continuum has no hydrogen bonds, and hydrates small or highly charged ions too weakly, so without outer waters a reaction that neutralises charge is often too favourable by many powers of ten.", "structures": "The learned potential OrbMol-v2, with a cheap continuum and corrections from DFT, searched the number of bound waters, the donors, the protons' places, the shape and the conformation. The lowest forms were then relaxed in B3LYP-D4 by PySCF, in C-PCM water with SMD's radii, with def2-SVP on H to F, def2-TZVP on heavier atoms (less the main groups' f functions), and diffuse functions on N, chalcogens and halogens. They were ranked by their free energy in ωB97M-V, the main method, less 8 kJ/mol for each bound water, which is our estimate of its gain from outer waters. The lowest was given outer waters, as were any close second and any likely form with one or two more bound waters, which may last only among outer ones. The lowest of those was then taken, by that method and the potential's vibrations, or by DFT's own where those were in doubt. It's used in every method. The model with no outer waters uses the form from which that cluster was begun, which needn't be its own lowest. Except under its clusters, a species is described below as it is with no outer waters.", "outer_waters": "The learned potential searched about 250 arrangements of the outer waters on that form, and B3LYP-D4 relaxed the whole of the likeliest cluster in which the solute keeps its protons and ligands. Its vibrations are from one-sided differences of DFT's forces, less the potential's estimate of their anharmonic error. A solute X has the chemical potential of X(H₂O)₁₂, less that of (H₂O)₁₂ at a twelfth of the liquid's concentration. One minimum so stands for the liquid's many arrangements. Bound waters may come off as it relaxes, which leaves more than 12 outer ones, and those further ones are subtracted at water's own chemical potential. The solute's conformation isn't searched again among the waters, so it may keep an inner hydrogen bond that they would really open. A free ligand, or an ion with only water's ligands, usually has the mean of two or three independent searches. Any CCSD(T) value with outer waters is ωB97M-V's, plus what CCSD(T) changes in the reaction without them, in which each proton is for this counted as H₃O⁺ less H₂O. There is none if a species has another form among the waters.", "free_energies": "All methods share the terms for nuclear motion: a rigid rotor with B3LYP-D4's unscaled harmonic vibrations, from differences of its forces, with Grimme's free-rotor entropy for modes under about 100 cm⁻¹. Small imaginary wavenumbers, which waters' nearly free turns often give, count as real. The terms include the spin's multiplicity and the symmetry number, which for a complex and its clusters is that of its donors on the nearest ideal polyhedron, halved if it's chiral and its ligand isn't. A linear complex has the whole molecule's, if that is larger. Other forms, conformers and orbital degeneracy aren't counted. Solutes are at 1 mol/L, and water is the pure liquid.", "energies": "Final energies are single points by PySCF, in the def2-TZVPD basis with density fitting, in SMD's continuum of water at 25 °C, with SMD18's radii for Br and I and at least 2 Å for each metal. Elements past Kr have def2's scalar-relativistic core potentials, and there is no other relativity, no spin–orbit coupling and no counterpoise correction. The second continuum is C-PCM, with 1.2 times the van der Waals radii (1.32 Å for H, and at least 2.4 Å for metals) and no surface tensions. The values in a vacuum are on the same structures. There most ions with two or more negative charges don't bind their last electrons, which only the basis holds in. CCSD(T) is a composite estimate of its basis limit in a vacuum, with ωB97M-V's solvation energy added: Hartree–Fock in quadruple zeta, MP2's correlation extrapolated from triple and quadruple zeta (both by PySCF), and Psi4's DLPNO-CCSD(T) less its local MP2 in triple zeta, with its normal cut-offs, but for a tight one on pairs and looser ones on triples. The bases are jun-cc-pV(n+d)Z for H, B to F and Al to Cl, cc-pwCVnZ for the d block, and aug-cc-pwCVnZ less its highest diffuse shell for the heavier p block, with core potentials from Cu on. The d block's outer cores and the heavier p block's d shells are correlated, and other cores are frozen. On 14 small reactions of ours, the local approximation was 0.014 eV (0.6% of their mean size) from canonical CCSD(T) on average, and at most 0.04 eV (3%), and bound every complex a little too weakly.", "water": "With outer waters, a water molecule's chemical potential is the step from (H₂O)₁₂ to (H₂O)₁₃, by the means of about 16 searches of each. Without them, it's that of one molecule in the continuum, at 55.34 mol/L.", "properties": "Charges, spins and Wiberg's bond orders are of ωB97M-V's orbitals in SMD, in intrinsic atomic orbitals that are built on the free atoms' Hartree–Fock orbitals. The frontier levels are that calculation's too, where the lowest empty one is often a diffuse state, and the dipole is about the centre of mass.", "tests": "Of 464 species that were searched again with twice the starts, 13 came out over 14 kJ/mol lower with outer waters, which is 2.5 powers of ten in a constant, and 13 as much higher. The largest fall was 25 kJ/mol. Of 925 searches of outer waters on ions that had several, 1 ended over 25 kJ/mol above their middle one, or the lower of two. Such a stray is left out, but wouldn't be noticed in a complex with a ligand, which nearly always has only one. In 189 reactions with no outer waters, ωB97M-V/def2-QZVPPD was 2.9 kJ/mol from the main method on average (4.2% of their free energies' mean size). In 189 reactions with no outer waters, ωB97M-V by Psi4 was 0.9 kJ/mol from the main method on average (1.3% of their free energies' mean size).", "runs": "The runs below include those on rival forms, whose warnings needn't apply to the forms that are used."}, "results": [{"model": "with 12 outer waters", "equation": "[BiCl₂(H₂O)₆]⁺ + Cl⁻ ⇌ [BiCl₃(H₂O)₃] + 3 H₂O", "known_error": "Against 553 binding constants that were measured, or follow from measured constants, ωB97M-V's values with 12 outer waters were 2.5 powers of ten off on average (50% of their mean size), with a mean error of +1.8. The other methods' average misses were: PBE0-D3(BJ) 3.3, r²SCAN-D4 2.9, CCSD(T) 2.5 (on 131). Between like-charged cases that differ only in the ion or the ligand, the 2741 changes were off by 67% of their measured mean size, and 92% of the 1754 of a power of ten or more had the right sign. Within one oxidation state, the 2708 changes were off by 67% of their measured mean size, and 92% of the 1736 of a power of ten or more had the right sign. The check of ωB97M-V, whose marks were 2 powers of ten, 50% and 85%, was missed. For the 270 with a ligand that we class, like this one, as binding by one donor, the mean error was +0.3, with a standard deviation of 1.9. For the 47 with this case's charges, the mean error was +0.0, with a standard deviation of 2.1. For the 3 with this ion, the mean error was +3.4. For the 39 with this ligand, the mean error was −1.0, with a standard deviation of 2.0.", "scatter": "Independent searches of one solute's outer waters scatter by about 6 kJ/mol, which here is a standard deviation of about 1.5 in the value.", "log₁₀ K of binding": {"ωB97M-V": 0.3, "PBE0-D3(BJ)": 5.0, "r²SCAN-D4": 1.9, "CCSD(T)": 3.4}, "agreement": "The 4 methods agree in sign, and span 4.7. They share the structures and the model of the water, whose errors aren't in that spread."}, {"model": "with no outer waters", "equation": "[BiCl₂(H₂O)₆]⁺ + Cl⁻ ⇌ [BiCl₃(H₂O)₃] + 3 H₂O", "known_error": "Against 553 binding constants that were measured, or follow from measured constants, ωB97M-V's values with no outer waters were 9.3 powers of ten off on average (185% of their mean size), with a mean error of +9.3. The other methods' average misses were: PBE0-D3(BJ) 10.0, r²SCAN-D4 10.1, LC-ωPBE-D3(BJ) 10.4, CCSD(T) 9.1 (on 188). Between like-charged cases that differ only in the ion or the ligand, the 2741 changes were off by 121% of their measured mean size, and 93% of the 1754 of a power of ten or more had the right sign. Within one oxidation state, the 2708 changes were off by 120% of their measured mean size, and 93% of the 1736 of a power of ten or more had the right sign. The check of ωB97M-V, whose marks were 2 powers of ten, 50% and 85%, was missed. For the 270 with a ligand that we class, like this one, as binding by one donor, the mean error was +6.9, with a standard deviation of 5.1. For the 47 with this case's charges, the mean error was +7.4, with a standard deviation of 4.2. For the 3 with this ion, the mean error was +9.9. For the 39 with this ligand, the mean error was +8.3, with a standard deviation of 4.2.", "log₁₀ K of binding": {"ωB97M-V": 10.5, "PBE0-D3(BJ)": 12.8, "r²SCAN-D4": 10.7, "LC-ωPBE-D3(BJ)": 12.6, "CCSD(T)": 13.6}, "agreement": "The 5 methods agree in sign, and span 3.1, or 30% of ωB97M-V's value. They share the structures and the model of the water, whose errors aren't in that spread.", "in_another_continuum": {"ωB97M-V in C-PCM": 7.3}}], "free_energy's_parts_kJ_per_mol": {"ωB97M-V energy in a vacuum": -395.3, "ωB97M-V SMD solvation": 394.6, "B3LYP-D4 nuclear motion, with spin and symmetry": -59.3, "total with no outer waters": -60.0, "ωB97M-V change to the model with outer waters": 58.4, "total with 12 outer waters": -1.6}, "species": [{"species": "[BiCl₂(H₂O)₆]⁺", "spin": "singlet", "coordination_number": 8, "shape": "dodecahedral", "bonds_to_the_centre": [{"donor": "Cl", "B3LYP-D4_lengths_Å": [2.639, 2.64], "ωB97M-V_bond_orders": [0.58, 0.58]}, {"donor": "H₂O", "B3LYP-D4_lengths_Å": [2.549, 2.552, 2.658, 2.666, 2.718, 2.729], "ωB97M-V_bond_orders": [0.21, 0.21, 0.16, 0.15, 0.13, 0.13]}], "ωB97M-V_charges_e": {"Bi": 1.58, "Cl, on average": -0.6, "H₂O, on average": 0.1}, "most_positive_proton": {"on": "O", "ωB97M-V_charge_e": 0.429, "B3LYP-D4_bond_length_Å": 0.972}, "ωB97M-V_levels_eV": {"highest filled": -9.9, "lowest empty": 0.467}, "ωB97M-V_dipole_D": 13.73, "ωB97M-V_SMD_solvation_energy_kJ_per_mol": -375.2, "CCSD_T1_diagnostic": 0.0112, "B3LYP-D4_zero_point_energy_kJ_per_mol": 381.4, "symmetry_number": 1.0, "searched": {"relaxations by the learned potential": 264, "constitutions ranked by DFT": 18, "forms that DFT began to relax": 9}, "other_forms": [{"form": "[BiCl₂(H₂O)₄]⁺", "spin": "singlet", "shape": "pentagonal pyramidal", "donors": {"Cl": 2, "H₂O": 4}, "free_energy_above_it_with_no_outer_waters_kJ_per_mol": {"ωB97M-V": -5.1, "PBE0-D3(BJ)": -7.7, "r²SCAN-D4": 0.7, "LC-ωPBE-D3(BJ)": -12.1}}, {"form": "[BiCl₂(H₂O)₃]⁺", "spin": "singlet", "shape": "square pyramidal", "donors": {"Cl": 2, "H₂O": 3}, "free_energy_above_it_with_no_outer_waters_kJ_per_mol": {"ωB97M-V": -3.4, "PBE0-D3(BJ)": -8.8, "r²SCAN-D4": 3.9, "LC-ωPBE-D3(BJ)": -14.3}}], "forms_compared_with_outer_waters": {"about": "Each is from its own search, and as DFT left it. Their free energies are by ωB97M-V and the learned potential's vibrations, and are unsure by about 10 kJ/mol. ", "forms": [{"form": "[BiCl₂(H₂O)₆]⁺", "spin": "singlet", "shape": "square antiprismatic", "donors": {"Cl": 2, "H₂O": 6}, "free_energy_kJ_per_mol": 0}, {"form": "[BiCl₂(H₂O)₄]⁺", "spin": "singlet", "shape": "pentagonal pyramidal", "donors": {"Cl": 2, "H₂O": 4}, "free_energy_kJ_per_mol": 25}]}, "its_clusters_with_outer_waters": [{"hydrogen_bonds_given_to_the_outer_waters": 12, "hydrogen_bonds_taken_from_them": 8, "ωB97M-V_charge_on_them_e": 0.39, "B3LYP-D4_bonds_to_the_centre_Å": {"Cl": [2.753, 2.829], "H₂O": [2.421, 2.562, 2.617, 2.634, 2.671, 2.671]}, "ωB97M-V_chemical_potential_less_that_with_no_outer_waters_kJ_per_mol": 5.5}]}, {"species": "Cl⁻", "spin": "singlet", "ωB97M-V_most_negative_donor's_charge_e": -1.0, "ωB97M-V_levels_eV": {"highest filled": -8.9, "lowest empty": 2.17}, "ωB97M-V_dipole_D": 0.0, "ωB97M-V_SMD_solvation_energy_kJ_per_mol": -269.7, "CCSD_T1_diagnostic": 0.0066, "B3LYP-D4_zero_point_energy_kJ_per_mol": 0.0, "symmetry_number": 1, "its_clusters_with_outer_waters": [{"hydrogen_bonds_given_to_the_outer_waters": 0, "hydrogen_bonds_taken_from_them": 4, "ωB97M-V_charge_on_them_e": -0.25, "ωB97M-V_chemical_potential_less_that_with_no_outer_waters_kJ_per_mol": -32.2}, {"hydrogen_bonds_given_to_the_outer_waters": 0, "hydrogen_bonds_taken_from_them": 4, "ωB97M-V_charge_on_them_e": -0.27, "ωB97M-V_chemical_potential_less_that_with_no_outer_waters_kJ_per_mol": -30.5}, {"hydrogen_bonds_given_to_the_outer_waters": 0, "hydrogen_bonds_taken_from_them": 4, "ωB97M-V_charge_on_them_e": -0.26, "ωB97M-V_chemical_potential_less_that_with_no_outer_waters_kJ_per_mol": -31.9}]}, {"species": "[BiCl₃(H₂O)₃]", "spin": "singlet", "coordination_number": 6, "shape": "octahedral", "opposite_each_other": ["Cl and H₂O", "Cl and H₂O", "Cl and H₂O"], "bonds_to_the_centre": [{"donor": "Cl", "B3LYP-D4_lengths_Å": [2.605, 2.609, 2.616], "ωB97M-V_bond_orders": [0.62, 0.62, 0.61]}, {"donor": "H₂O", "B3LYP-D4_lengths_Å": [2.666, 2.681, 2.687], "ωB97M-V_bond_orders": [0.15, 0.15, 0.14]}], "ωB97M-V_charges_e": {"Bi": 1.46, "Cl, on average": -0.58, "H₂O, on average": 0.09}, "most_positive_proton": {"on": "O", "ωB97M-V_charge_e": 0.426, "B3LYP-D4_bond_length_Å": 0.972}, "ωB97M-V_levels_eV": {"highest filled": -9.726, "lowest empty": 0.347}, "ωB97M-V_dipole_D": 14.03, "ωB97M-V_SMD_solvation_energy_kJ_per_mol": -157.9, "CCSD_T1_diagnostic": 0.0116, "B3LYP-D4_zero_point_energy_kJ_per_mol": 191.5, "symmetry_number": 3, "searched": {"relaxations by the learned potential": 352, "constitutions ranked by DFT": 19, "forms that DFT began to relax": 11}, "other_forms": [{"form": "[BiCl₃(H₂O)₂]", "spin": "singlet", "shape": "square pyramidal", "donors": {"Cl": 3, "H₂O": 2}, "free_energy_above_it_with_no_outer_waters_kJ_per_mol": {"ωB97M-V": -11.0, "PBE0-D3(BJ)": -9.8, "r²SCAN-D4": -7.7, "LC-ωPBE-D3(BJ)": -12.9}}, {"form": "[BiCl₃(H₂O)]", "spin": "singlet", "shape": "seesaw", "donors": {"Cl": 3, "H₂O": 1}, "free_energy_above_it_with_no_outer_waters_kJ_per_mol": {"ωB97M-V": -11.3, "PBE0-D3(BJ)": -10.4, "r²SCAN-D4": -5.4, "LC-ωPBE-D3(BJ)": -15.4}}], "B3LYP-D4_harmonic_wavenumbers_cm⁻¹": "31 42 47 59 64 68 93 94 101 101 104 129 166 172 180 229 231 267 357 368 376 426 428 445 1572 1574 1576 3746 3746 3746 3824 3824 3824", "B3LYP-D4_atoms_Å": "Bi 0.000 0.000 0.000; Cl -0.332 2.575 0.259; Cl 2.281 0.035 1.259; Cl -1.351 -0.513 2.180; O -2.272 0.066 -1.433; O 1.452 0.501 -2.179; O 0.468 -2.631 -0.216; H 0.859 0.716 -2.918; H -2.955 0.607 -1.002; H -0.359 -3.088 -0.442; H 0.744 -3.023 0.629; H 2.021 1.282 -2.084; H -2.653 -0.827 -1.470", "forms_compared_with_outer_waters": {"about": "Each is from its own search, and as DFT left it. Their free energies are by ωB97M-V and the learned potential's vibrations, and are unsure by about 10 kJ/mol. ", "forms": [{"form": "[BiCl₃(H₂O)₃]", "spin": "singlet", "shape": "octahedral", "donors": {"Cl": 3, "H₂O": 3}, "free_energy_kJ_per_mol": 0}, {"form": "[BiCl₃(H₂O)₅]", "spin": "singlet", "shape": "square antiprismatic", "donors": {"Cl": 3, "H₂O": 5}, "free_energy_kJ_per_mol": 17}]}, "its_clusters_with_outer_waters": [{"hydrogen_bonds_given_to_the_outer_waters": 6, "hydrogen_bonds_taken_from_them": 6, "ωB97M-V_charge_on_them_e": 0.15, "B3LYP-D4_bonds_to_the_centre_Å": {"Cl": [2.67, 2.681, 2.689], "H₂O": [2.52, 2.552, 2.579]}, "ωB97M-V_chemical_potential_less_that_with_no_outer_waters_kJ_per_mol": 5.3}], "the_first_cluster's_B3LYP-D4_atoms_Å": "Bi 0.000 0.000 0.000; Cl -0.389 2.641 -0.043; Cl 2.396 0.169 1.192; Cl -1.310 -0.150 2.343; O -2.161 -0.324 -1.319; O 1.147 0.250 -2.230; O 0.014 -2.548 -0.401; H 0.438 0.366 -2.919; H -2.822 0.345 -1.002; H -0.930 -2.805 -0.562; H 0.369 -3.164 0.294; H 1.853 0.949 -2.334; H -2.501 -1.230 -1.108; O 3.213 1.925 -2.357; H 3.964 1.278 -2.324; H 3.324 2.403 -3.193; O 1.031 -4.267 1.417; H 2.021 -4.172 1.376; H 0.847 -5.184 1.160; O -0.219 -2.499 -4.519; H 0.539 -2.567 -3.892; H 0.171 -2.600 -5.400; O -3.312 -3.812 1.691; H -2.472 -3.692 2.207; H -3.506 -4.761 1.737; O 1.743 -2.402 -2.518; H 1.658 -1.419 -2.539; H 1.108 -2.632 -1.798; O -0.999 0.093 -3.833; H -1.541 -0.061 -3.028; H -0.782 -0.813 -4.158; O 3.704 -3.985 1.153; H 4.150 -3.648 1.945; H 3.822 -3.279 0.472; O -0.997 -3.280 3.050; H -0.996 -2.316 2.885; H -0.228 -3.621 2.541; O 5.197 0.042 -2.137; H 5.491 -0.308 -2.992; H 4.777 -0.724 -1.678; O -3.558 1.790 -0.365; H -4.054 2.298 -1.026; H -2.733 2.296 -0.229; O 3.845 -1.956 -0.731; H 3.396 -1.303 -0.156; H 3.155 -2.209 -1.391; O -2.646 -2.929 -0.761; H -2.990 -3.525 -1.443; H -2.963 -3.286 0.114"}], "run_times": ["a search by a learned potential (OrbMol-v2, with a cheap continuum), with single points by B3LYP-D4 in C-PCM water in PySCF, 3 runs (3 to 19 atoms): 18 to 155 s each on 8 vCPUs (AMD EPYC, Intel Xeon).", "relaxation of the likeliest forms by B3LYP-D4 in C-PCM water, in PySCF, 4 runs (16 to 21 atoms): 344 to 532 s each on 8 vCPUs (AMD EPYC, Intel Xeon).", "a search by a learned potential (OrbMol-v2, with a cheap continuum), with single points and forces by B3LYP-D4 in C-PCM water in PySCF, 2 runs (19 to 21 atoms): 292 to 419 s each on 8 vCPUs (AMD EPYC).", "relaxation of the likeliest forms by B3LYP-D4 in C-PCM water, in PySCF (3 atoms): 17 s on 4 vCPUs (AMD EPYC).", "vibrations by B3LYP-D4 in C-PCM water, in PySCF, 3 runs (3 to 10 atoms): 5 to 311 s each on 4 vCPUs (AMD EPYC).", "def2-TZVPD single points in PySCF, in four functionals in SMD water, and in ωB97M-V also in C-PCM and a vacuum, 13 runs (1 to 21 atoms): 9 to 608 s each on 4 vCPUs (AMD EPYC).", "vibrations by B3LYP-D4 in C-PCM water, in PySCF, 4 runs (12 to 21 atoms): 97 to 628 s each on 16 vCPUs (AMD EPYC, Intel Xeon).", "a search of outer waters by a learned potential (OrbMol-v2, with a cheap continuum), 8 runs (37 to 57 atoms): 419 to 1,248 s each on 32 vCPUs (AMD EPYC, Intel Xeon).", "relaxation with outer waters by B3LYP-D4 in C-PCM water, in PySCF, 8 runs (37 to 57 atoms): 310 to 1,087 s each on 16 vCPUs (AMD EPYC, Intel Xeon).", "def2-TZVPD single points in PySCF, in three functionals in SMD water, 2 runs (55 to 57 atoms): 739 to 960 s each on 32 vCPUs (AMD EPYC, Intel Xeon).", "def2-TZVPD single points in PySCF, in three functionals in SMD water, 3 runs (46 to 51 atoms): 846 to 1,369 s each on 16 vCPUs (AMD EPYC, Intel Xeon).", "vibrations with outer waters by B3LYP-D4 in C-PCM water, in PySCF, 8 runs (37 to 57 atoms): 642 to 3,346 s each on 32 vCPUs (AMD EPYC).", "single point by B3LYP-D4 in C-PCM water, in PySCF (1 atoms): 11 s on 4 vCPUs (AMD EPYC).", "def2-TZVPD single points in PySCF, in three functionals in SMD water, 3 runs (37 atoms): 535 to 639 s each on 8 vCPUs (AMD EPYC, Intel Xeon).", "a search for forms with more bound waters by a learned potential (OrbMol-v2, with a cheap continuum), with single points by B3LYP-D4 in C-PCM water in PySCF (19 atoms): 86 s on 8 vCPUs (AMD EPYC)."]}